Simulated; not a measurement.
{"formula": "Mg12PdIn3", "space_group": "P4/mmm", "property": "electric field gradients and quadrupole couplings", "method": {"name": "r²SCAN", "program": "dft", "known_error": "In our tests on 74 crystals, 83 quadrupole couplings of various elements lay typically 10% from the measured ones, and within 25% four times in five, though small ones can be far off."}, "notes": ["Spin–orbit coupling is left out, which can move the gradients at and beside In. In our tests it moved some heavy elements' by next to nothing, and Bi's in Bi₂Se₃ by over half."], "caution": "Some of these results are doubtful; see the notes after them.", "structure": {"cell": {"a": 4.423, "c": 17.302}, "sites": [["Mg", "1a", 0, 0, 0], ["Mg", "1b", 0, 0, 0.5], ["Mg", "2g", 0, 0, 0.2398], ["Mg", "4i", 0, 0.5, 0.1102], ["Mg", "4i", 0, 0.5, 0.3698], ["Pd", "1c", 0.5, 0.5, 0], ["In", "1d", 0.5, 0.5, 0.5], ["In", "2h", 0.5, 0.5, 0.2404]], "relaxed_in": "r²SCAN", "starting_structure": "a calculated one from the Alexandria database"}, "values": {"sites": null}, "ground_state": {"method": "r²SCAN", "program": "dft", "energy_above_hull_meV_per_atom": 29, "magnetic_order": "none"}, "notes_on_the_results": {"notes": ["The gradients are for atoms at rest. Vzz is the tensor's principal value of largest size, in 10²¹ V/m², and η its asymmetry. C_Q is the size of eQVzz/h, for ¹¹⁵In, which has spin 9/2 and Q = +772 mb (Stone, IAEA, INDC(NDS)-0833, 2021). A site's number counts its element's sites in the structure's order. None is given as a value, since a gradient at In didn't settle.", "The gradient at In1 didn't settle, since its Vzz of about +0.35 changes by 0.31 on a coarser mesh of k-points.", "At In2, Vzz = +2.03 along c and η = 0, so ¹¹⁵In has C_Q = 37.9 MHz and its highest NQR line at 6.32 MHz. A coarser mesh of k-points changes it by 8%.", "By Löwdin's projections, In2's p orbital along the axis of Vzz holds 1.20 electrons, and the two across it 1.22 each on average. These counts move charge from anions to cations, so they compare only between sites with like neighbours, and to about 0.03 electron. In our tests an imbalance of under 0.2 electron followed the gradient poorly.", "Vzz at other sites: Mg1 +0.12, Mg2 −0.04, Mg3 −0.20, Mg4 −0.20, Mg5 −0.25, Pd +0.16. Vzz at Mg1 and Pd is unsure, since it changes much with the k-points.", "At another element's site that isn't called unsure, a coarser mesh of k-points may change the gradient by up to a quarter, or by 0.04 × 10²¹ V/m² where it is small."]}, "run_times": {"this_property": ["r²SCAN single point with electric field gradients (16 atoms, 600 k-points): 19 s on 16 vCPUs (Intel Xeon).", "r²SCAN single point with electric field gradients (16 atoms, 256 k-points): 20 s on 4 vCPUs (AMD EPYC).", "r²SCAN single point (16 atoms, 256 k-points): 34 s on 4 vCPUs (AMD EPYC).", "Together these used 8.7 vCPU-minutes."]}}